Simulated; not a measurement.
{"formula": "Hf7ZrO16", "space_group": "P1", "property": "surface energy and band edges", "of": {"face": "(1 0 -1)", "terminations": ["half a plane of O, with O at 0.28 Å, O at 0.41 Å, O at 0.53 Å and HfO at 1.07 Å beneath it as cut", "half a plane of O, with 2 O at 0.81 Å, O at 1.18 Å and Hf at 1.60 Å beneath it as cut"]}, "method": {"name": "r²SCAN on a slab", "program": "dft"}, "notes": ["The cut leaves half of one plane on each side, and a face that ends in a whole plane can have very different values.", "The cut breaks 15.4 Hf–O (2.03 to 2.24 Å) and 1.1 Zr–O (2.16 Å) bonds per nm², for the two new faces together.", "The slab's two sides differ, so its energy and stress are their means, and any pair of numbers is in the order of the terminations.", "The slab is bare and stoichiometric. A learned potential (PET-OMat) chose its cut.", "The values leave out spin–orbit coupling.", "The remaining notes are on the crystal's structure and ground state.", "The gap in r²SCAN is typically 20 to 30% too narrow, by our tests."], "caution": "Some of these results are doubtful; see the notes after them.", "values": {"mean_surface_energy_J_per_m2": null, "ionisation_energy_eV": null, "electron_affinity_eV": null}, "structure": {"cell": {"a": 7.137, "b": 7.146, "c": 7.276, "alpha": 119.25, "beta": 119.16, "gamma": 90.33}, "sites": [["Hf", "1a", 0, 0, 0], ["Hf", "1a", 0.0167, 0.0165, 0.4999], ["Hf", "1a", 0.0326, 0.5323, 0.5653], ["Hf", "1a", 0.0493, 0.5493, 0.065], ["Hf", "1a", 0.4997, 0.4991, 0.0001], ["Hf", "1a", 0.5324, 0.0313, 0.5646], ["Hf", "1a", 0.5497, 0.0486, 0.0646], ["Zr", "1a", 0.5174, 0.5161, 0.5013], ["O", "1a", 0.0004, 0.8604, 0.6645], ["O", "1a", 0.1216, 0.3709, 0.7642], ["O", "1a", 0.1782, 0.928, 0.3012], ["O", "1a", 0.1861, 0.5481, 0.398], ["O", "1a", 0.3207, 0.1787, 0.1639], ["O", "1a", 0.3693, 0.7268, 0.8975], ["O", "1a", 0.389, 0.1384, 0.8005], ["O", "1a", 0.4096, 0.6602, 0.2634], ["O", "1a", 0.5011, 0.359, 0.6654], ["O", "1a", 0.6224, 0.8726, 0.7653], ["O", "1a", 0.6784, 0.4272, 0.2992], ["O", "1a", 0.6877, 0.0481, 0.3991], ["O", "1a", 0.8202, 0.6811, 0.1643], ["O", "1a", 0.8688, 0.2279, 0.8988], ["O", "1a", 0.8918, 0.6402, 0.802], ["O", "1a", 0.9104, 0.1598, 0.2646]], "relaxed_in": "r²SCAN", "starting_structure": "an ordered model of a disordered alloy, made by putting other elements into a structure from the Materials Project or the Crystallography Open Database and relaxing it with the learned potential PET-OMat", "slab": {"atoms": 144, "thickness_A": 17.7, "surface_cell": {"a": 7.28, "b": 12.48, "gamma": 88.6}}}, "ground_state": {"method": "r²SCAN", "program": "dft", "energy_above_hull_meV_per_atom": 20, "magnetic_order": "none"}, "notes_on_the_results": {"notes": ["As cut, the slab has an electric field inside, from a polar cut or from charge that passes between its sides, and it wasn't relaxed. Another termination of this face needn't have one. Such a field tilts a slab's levels, and makes its energy depend on its thickness. So its figures are unreliable, and none is given as a value."], "on_the_method": {"known_error": "None applies, since it gives no value."}}, "run_times": {"this_property": ["The learned potential PET-OMat, first guess at the structure, which DFT may not use (24 atoms): 11 s on 4 vCPUs (Intel Xeon).", "The learned potential PET-OMat, screening and relaxations of candidate slabs, 6 runs (at most 128 atoms): from 76 s (1 face) to 4.9 min (13 faces) on 16 vCPUs, summing to 19 min.", "r²SCAN single point, 49 runs: from 21 s (96 atoms, 2 k-points, cell with vacuum) to 22 min (144 atoms, 40 k-points, cell with vacuum) on 16 vCPUs (AMD EPYC), summing to 3.9 h.", "r²SCAN single point, 8 runs: from 21 s to 46 s (both of those: 24 atoms, 45 k-points) on 4 vCPUs (AMD EPYC), summing to 4.4 min.", "r²SCAN relaxation in a fixed cell, 8 runs (cell with vacuum): from 30 s (48 atoms, 9 k-points, 5 steps) to 6.1 min (144 atoms, 6 k-points, 8 steps) on 16 vCPUs (AMD EPYC), summing to 16 min.", "r²SCAN single point with band energies, 4 runs (cell with vacuum): from 83 s (72 atoms, 9 k-points, bands at 20 k-points) to 6.4 min (144 atoms, 6 k-points, bands at 17 k-points) on 16 vCPUs (AMD EPYC), summing to 14 min.", "r²SCAN single point with band energies (24 atoms, 3×3×3 k-mesh, bands at 1 k-point): 26 s on 4 vCPUs (AMD EPYC).", "HSE06 single point with band energies (24 atoms, 3×3×3 k-mesh, bands at 3 k-points): 58 s on 16 vCPUs (AMD EPYC).", "HSE06 single point, 3 runs (cell with vacuum): from 12 min (48 atoms, 4 k-points) to 97 min (96 atoms, 2 k-points) on 16 vCPUs (AMD EPYC), summing to 2.0 h.", "HSE06 single point, unfinished (72 atoms, 4 k-points, cell with vacuum): 5.0 h on 16 vCPUs (AMD EPYC).", "Together these used 190 vCPU-hours.", "These runs were for 15 cuts of its faces together."]}}